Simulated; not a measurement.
{"title": "Fe dissolved in HfC", "series": ["Fe in conducting carbides, between the sites", "Fe in conducting carbides, on a metal's site", "Fe in conducting carbides, on a non-metal's site", "Guests in HfC, between the sites", "Guests in HfC, on the C site", "Guests in HfC, on the Hf site"], "method": "Plane-wave PAW DFT in our DFT code, in a neutral periodic cell of the ideal crystal, of fixed size, at 0 K, with no zero-point energy or spin–orbit coupling. The learned potential PET-OMat-S 1.0 proposed starting structures, and gives none of the values. r²SCAN relaxed them with quicker settings: a 2×2×2 k-mesh, a smearing of 0.2 eV, coarser grids, larger cores for a host's late metals, and plane waves that fade out around 390 eV. r²SCAN's energies are single points at those structures, on a 5×5×5 mesh (interpolated from a coarser one) with that cutoff at 510 eV and a search for lower electronic and magnetic states, and are extrapolated from a smearing of 0.1 eV to none. PBEsol, RPBE and optB86b-vdW gave single points on the coarse mesh, with spin only where r²SCAN has moments and with those structures stretched to each one's own lattice, and take r²SCAN's correction for the mesh.", "definitions": "A solution energy is that of putting one guest atom in the crystal, and is positive where that costs energy. The guest comes from body-centred cubic Fe, whose atoms' moments, in μB, are 2.6 in r²SCAN, 2.1 in PBEsol, 2.2 in RPBE and 2.1 in optB86b-vdW. A removed host atom goes to a reservoir at either of two limits. Each is where the host meets that pure element (hexagonal close-packed Hf; diamond) or, if that comes first, where the other element's vacancies cost nothing. Each method has its own limits, which are named as in r²SCAN. These are outer bounds, which ignore antisites, the host's other compounds and any that the guest would form. A relaxation volume is by how much the defect would swell a free crystal, from the cell's pressure. The strain energy is roughly what that swelling would take off the solution energy, and hasn't been taken off. A route's highest saddle includes the making of any vacancy, and so is its activation energy in equilibrium, along its easiest direction. Routes and sites that aren't listed aren't compared, and may be lower.", "known_errors": "These solution energies haven't been checked against measurements. Interstitials' barriers in compounds haven't been checked against measurements. In compounds, activation energies were on average 51% off the measured ones, and 9 of 10 were too high. That misses our mark for the values. In tests, a final mesh 1.6 times as dense moved 9 solution energies by 0.03 eV on average (0.9% of their size, and 0.06 eV at most). Cells of twice the size moved 15 solution energies by 0.05 eV on average (1.4% of their size, and 0.19 eV at most). VASP in our DFT code's place moved 9 solution energies by 0.01 eV on average (0.3% of their size, and 0.03 eV at most).", "doubts": ["Some of these results are doubtful; see the notes after them."], "host": {"name": "HfC", "structure": "rock salt", "space_group": "Fm-3m (225)", "r²SCAN lattice constants, Å": [4.641, 4.641, 4.641], "r²SCAN bulk modulus, GPa": 245, "supercell": "128 sites, at least 13.13 Å from their images", "formation energy, eV per atom": {"r²SCAN": -1.14, "PBEsol": -1.0, "RPBE": -0.97, "optB86b-vdW": -1.05}, "r²SCAN mean Bader charges, e": {"Hf": 2.07, "C": -2.07}, "r²SCAN chemical potentials, in eV from the pure elements'": {"Hf-rich (where C vacancies cost nothing)": {"Hf": -0.84, "C": -1.44}, "C-rich": {"Hf": -2.28, "C": 0.0}}}, "sites": {"on the Hf site": {"solution energy, eV": {"against pure Hf": {"r²SCAN": 5.21, "PBEsol": 4.94, "RPBE": 4.74, "optB86b-vdW": 4.89}, "Hf-rich (where C vacancies cost nothing)": {"r²SCAN": 4.37, "PBEsol": 4.15, "RPBE": 3.91, "optB86b-vdW": 4.21}, "C-rich": {"r²SCAN": 2.93, "PBEsol": 2.93, "RPBE": 2.79, "optB86b-vdW": 2.8}}, "agreement": "r²SCAN, PBEsol, RPBE and optB86b-vdW put its value against pure Hf from 4.74 to 5.21 eV, a spread of 9% of r²SCAN's value.", "in r²SCAN": {"guest's nearest atoms' distances, Å": {"C": [2.26, 2.26, 2.27, 2.27, 2.27, 2.28]}, "guest's Bader charge, e": 1.14, "guest's Bader volume, Å³": 9.7, "guest's moment, μB": 2.76, "relaxation volume, Å³": -5.8, "those distances in the perfect crystal, Å": {"C": [2.32, 2.32, 2.32, 2.32, 2.32, 2.32]}, "guest's distance from the site, Å": 0.01, "largest move of a host atom, Å": 0.05, "strain energy of the fixed cell, eV": 0.02, "atoms around the guest (x y z from it, Å)": "C 0.00 -2.26 0.00; C 0.00 0.00 2.26; C -2.27 0.00 0.00; C 2.27 0.00 0.00; C 0.00 0.00 -2.27; C 0.00 2.28 0.00; Hf -2.30 -2.30 0.00; Hf 0.00 -2.30 2.30; Hf -2.30 0.00 2.30; Hf 2.31 -2.30 0.00; Hf 0.00 -2.30 -2.31; Hf 2.31 0.00 2.30; Hf -2.30 0.00 -2.31; Hf 0.00 2.31 2.30; Hf -2.30 2.31 0.00; Hf 2.31 0.00 -2.31; Hf 2.31 2.31 0.00; Hf 0.00 2.31 -2.31"}}, "on the C site": {"solution energy, eV": {"against pure C": {"r²SCAN": 5.91, "PBEsol": 5.83, "RPBE": 5.51, "optB86b-vdW": 5.75}, "Hf-rich (where C vacancies cost nothing)": {"r²SCAN": 4.46, "PBEsol": 4.61, "RPBE": 4.39, "optB86b-vdW": 4.34}, "C-rich": {"r²SCAN": 5.91, "PBEsol": 5.83, "RPBE": 5.51, "optB86b-vdW": 5.75}}, "agreement": "r²SCAN, PBEsol, RPBE and optB86b-vdW put its value against pure C from 5.51 to 5.91 eV, a spread of 7% of r²SCAN's value.", "in r²SCAN": {"guest's nearest atoms' distances, Å": {"Hf": [2.52, 2.52, 2.52, 2.52, 2.52, 2.52]}, "guest's Bader charge, e": -0.76, "guest's Bader volume, Å³": 16.0, "guest's moment, μB": 2.46, "relaxation volume, Å³": 12.0, "those distances in the perfect crystal, Å": {"Hf": [2.32, 2.32, 2.32, 2.32, 2.32, 2.32]}, "guest's distance from the site, Å": 0.0, "largest move of a host atom, Å": 0.2, "strain energy of the fixed cell, eV": 0.07, "atoms around the guest (x y z from it, Å)": "Hf -2.52 0.00 0.00; Hf 0.00 -2.52 0.00; Hf 0.00 0.00 -2.52; Hf 0.00 0.00 2.52; Hf 0.00 2.52 0.00; Hf 2.52 0.00 0.00; C -2.32 0.00 -2.32; C -2.32 -2.32 0.00; C 0.00 -2.32 -2.32; C 0.00 2.32 2.32; C -2.32 2.32 0.00; C 2.32 2.32 0.00; C -2.32 0.00 2.32; C 2.32 0.00 2.32; C 0.00 2.32 -2.32; C 0.00 -2.32 2.32; C 2.32 0.00 -2.32; C 2.32 -2.32 0.00"}}, "added, as an interstitial": {"solution energy, eV": {"r²SCAN": 6.23, "PBEsol": 6.12, "RPBE": 5.95, "optB86b-vdW": 6.13}, "agreement": "r²SCAN, PBEsol, RPBE and optB86b-vdW put it from 5.95 to 6.23 eV, a spread of 4% of r²SCAN's value.", "in r²SCAN": {"form": "The guest lies off the sites, 2.0 Å from the nearest.", "guest's nearest atoms' distances, Å": {"C": [1.96, 1.96, 1.96, 1.97], "Hf": [2.34, 2.34, 2.34, 2.34]}, "guest's Bader charge, e": 0.43, "guest's Bader volume, Å³": 8.3, "guest's moment, μB": 2.07, "relaxation volume, Å³": 17.5, "atoms around the guest (x y z from it, Å)": "C 1.13 1.13 -1.14; C 1.13 -1.14 1.13; C -1.14 1.13 1.13; C -1.14 -1.14 -1.14; Hf 1.34 -1.35 -1.35; Hf -1.35 -1.35 1.34; Hf -1.35 1.34 -1.35; Hf 1.35 1.35 1.35", "strain energy of the fixed cell, eV": 0.15}}}, "compared": {"Hf-rich (where C vacancies cost nothing)": {"lowest of these sites": {"r²SCAN": "Hf site", "PBEsol": "Hf site", "RPBE": "Hf site", "optB86b-vdW": "Hf site"}, "each route's highest saddle over the guest on its lowest site, or in a pair with a vacancy where that lies lower, eV": {"as an interstitial": {"r²SCAN": 3.2, "PBEsol": 2.97, "RPBE": 3.13, "optB86b-vdW": 3.02}, "by Hf vacancies": {"r²SCAN": 11.62, "PBEsol": 11.28, "RPBE": 10.09, "optB86b-vdW": 11.35}, "by C vacancies": {"r²SCAN": 2.85, "PBEsol": 2.43, "RPBE": 2.61, "optB86b-vdW": 2.45}}, "such a pair's depth under the lowest site, with its vacancy paid for and with no clusters, eV": {"on C sites": {"r²SCAN": 0.06, "PBEsol": -0.18, "RPBE": -0.27, "optB86b-vdW": 0.14}}, "lowest of these routes": {"r²SCAN": "by C vacancies", "PBEsol": "by C vacancies", "RPBE": "by C vacancies", "optB86b-vdW": "by C vacancies"}}, "C-rich": {"lowest of these sites": {"r²SCAN": "Hf site", "PBEsol": "Hf site", "RPBE": "Hf site", "optB86b-vdW": "Hf site"}, "each route's highest saddle over the guest on its lowest site, eV": {"as an interstitial": {"r²SCAN": 4.59, "PBEsol": 4.19, "RPBE": 4.25, "optB86b-vdW": 4.3}, "by Hf vacancies": {"r²SCAN": 10.12, "PBEsol": 10.06, "RPBE": 8.97, "optB86b-vdW": 9.8}, "by C vacancies": {"r²SCAN": 7.13, "PBEsol": 6.08, "RPBE": 5.97, "optB86b-vdW": 6.56}}, "lowest of these routes": {"r²SCAN": "as an interstitial", "PBEsol": "as an interstitial", "RPBE": "as an interstitial", "optB86b-vdW": "as an interstitial"}}}, "notes_on_the_results": {"doubts": ["The route by Hf vacancies has doubts, which its own record lists."]}, "run_times": ["r²SCAN relaxation of the perfect supercell, in our DFT code (128 atoms): 133 s on 16 vCPUs (AMD EPYC).", "r²SCAN single points at the full cutoff, on the fine mesh with a search for lower electronic states, and on the coarse mesh, in our DFT code (128 atoms): 768 s on 32 vCPUs (AMD EPYC).", "single points in PBEsol, RPBE, optB86b-vdW, in our DFT code (128 atoms): 260 s on 8 vCPUs (AMD EPYC).", "relaxations of a reference crystal or molecule in each functional, in our DFT code, 8 runs (2 to 8 atoms): 5 to 22 s each on 8 vCPUs (AMD EPYC).", "a search for single sites' forms with the learned potential PET-OMat-S 1.0, which only proposes structures, 2 runs (128 atoms): 123 to 246 s each on 4 vCPUs (AMD EPYC).", "r²SCAN relaxations of one site, in our DFT code, 2 runs (128 atoms): 649 to 884 s each on 8 vCPUs (AMD EPYC 9755, Intel Xeon 6975P-C).", "r²SCAN single points at the full cutoff, on the fine mesh with a search for lower electronic states, and on the coarse mesh, in our DFT code, 4 runs (128 to 129 atoms): 43 to 57 s each on one H100.", "single points in PBEsol, RPBE, optB86b-vdW, in our DFT code, 3 runs (128 to 129 atoms): 36 to 71 s each on one H100.", "a search for forms and paths with the learned potential PET-OMat-S 1.0, which only proposes structures (129 atoms): 457 s on 8 vCPUs (AMD EPYC).", "a stretch of the search for the lowest path, which is many r²SCAN relaxations and elastic bands, in our DFT code (129 atoms): 157 s on one H100."]}